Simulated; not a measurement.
{"fragment": "Cp", "formula": "C5H5", "abbreviations": {"Cp": "cyclopentadienyl, C5H5"}, "face": "NiSi(111)", "about": "Part of a network of reactions for the thermal atomic layer deposition of NiSi on itself. The slab was cut from the crystal at rev-vdW-DF2's lattice (a = 5.156, b = 3.364, c = 5.600 Å), and is 8.2 Å thick, with its lowest 57% of atoms held and Ni and Si outermost. In rev-vdW-DF2 it had the lowest surface energy, by only 1 to 3%, of 39 endings of 9 low-index faces that aren't polar, each in its smallest cell, at chemical potentials midway between those of the film's equilibria with its two neighbouring solids. In rev-vdW-DF2's tests of this slab with Cl, CO and an adatom, a finer k-mesh than the energies' moved an energy of adsorption by up to 0.01 eV (0.8%), a wider cell (where the site was the same) by 0.009 eV (0.7%), and more held layers by 0.03 eV (2.3%), where the percentages are of those energies' mean size.", "method": "Plane-wave PAW DFT. rev-vdW-DF2 made the structures and vibrations, from starts that learned potentials proposed, and r²SCAN+rVV10, optB88-vdW and RPBE are single points on those structures. optB88-vdW is close kin to rev-vdW-DF2, so their agreement shows little, and RPBE has no dispersion, so it binds large fragments too weakly. A star marks what is adsorbed. Each fragment is alone in its cell on a clean face, where a film that grows is crowded and rough. Energies are electronic, with no zero-point energy unless they say so. The slab is Ni42Si48, with its lowest 51 atoms held, in a cell of 1.16 nm² by 25 Å, with a dipole correction. Its k-mesh is 2×2 shifted for structures and 3×3 shifted for energies, which are extrapolated from a Gaussian smearing of 0.2 eV. Each energy had a search for lower electronic states. rev-vdW-DF2's also tested for a magnet, and the other methods have spin only where it found one. Free molecules and solids were relaxed in rev-vdW-DF2 too, in cells and meshes of their own, and each method has one cutoff for them and the slab. Atoms count as bonded within 1.22 times the sum of their covalent radii plus 0.1 Å, and hollows of different stacking aren't told apart. Wavenumbers are with the slab held still, so by the reduced mass the stretch of a bond to one of its atoms is too low, by up to about half where that atom is much the lighter.", "search": "The learned potential PET-MAD relaxed 112 starts, which were made by docking it at random sites. It then tried 96 changes to the lowest. Another learned potential relaxed 144 more starts. DFT relaxed 4 of the proposed structures.", "known_errors": ["Against 9 binding energies of H, O and small molecules on Ru, Rh and Ir, derived from measurements, the mean absolute error was 0.33 eV (29% of the mean size) in rev-vdW-DF2, 0.49 (43%) in r²SCAN+rVV10, 0.33 (29%) in optB88-vdW and 0.29 (25%) in RPBE. In rev-vdW-DF2, all of them were too strong. RPBE's error is mostly that of NH₃ and two alkanes, which it binds too weakly or not at all. In rev-vdW-DF2, 7 differences between them of over 0.2 eV (0.61 on average) were 25% off, and 100% had the right sign. So rev-vdW-DF2 missed our pass mark (0.2 eV and 25%, with differences under 50% off and 85% right in sign). Trends between faces are barely tested. No measured case had a halogen, a precursor or a large ligand, or was on Mo or a compound.", "A random 75 early fragments were searched again, about three times as hard and from another seed. In rev-vdW-DF2 that found a state over 0.1 eV lower (3% of a mean formation energy) in 6 of them, by at most 0.8 eV. The larger ones among them had had about 50 to 65 starts on PET-MAD, where later ones have 112."], "first_starts_that_became_something_else_on_PET-MAD": {"cyclo[CCHCHCHCH]* + H*": 1}, "formation_energy_eV": {"reaction": "5 CH4(g) → (Cp)* + 7.5 H2(g)", "rev-vdW-DF2": 4.28, "r²SCAN+rVV10": 4.75, "optB88-vdW": 4.32, "RPBE": 5.93, "range": "1.65 eV, 34% of their mean size (0.47 eV without RPBE)", "signs": "agree"}, "in_rev-vdW-DF2": {"bonded": "C to 1 Si (×3)", "bonds_to_the_slab_Å": {"C3–Si(s)": [1.91], "C5–Si(s)": [1.97], "C7–Si(s)": [1.93]}, "own_bonds_Å": {"C1–C3": 1.51, "C3–C5": 1.56, "C5–C7": 1.55, "C1–C9": 1.37, "C7–C9": 1.51}, "bader_charge_e": -1.73, "bader_charges_e": {"C1": -0.1, "C3": -0.6, "C5": -0.56, "C7": -0.59, "C9": -0.1}, "work_function_eV": {"clean": 4.92, "with_it": 4.27}, "largest_move_of_a_slab_atom_Å": 0.41, "poses_and_their_eV_above_it_on_the_structures_mesh": [["C to 1 Si (×3)", 0.0], ["C to 1 Si (×3)", 0.52], ["C to 1 Ni (×2); C to 1 Si (×3)", 0.61]], "structure_Å": "C1 0.00 0.00 2.06; H2 1.00 0.17 2.45; C3 -0.94 1.12 1.70; H4 -0.93 1.98 2.38; C5 -2.34 0.44 1.54; H6 -2.99 0.71 2.39; C7 -2.05 -1.08 1.51; H8 -2.78 -1.71 2.04; C9 -0.61 -1.22 1.96; H10 -0.17 -2.17 2.27; Si(s) -0.23 1.48 -0.04; Si(s) -3.30 0.83 -0.13; Si(s) -1.70 -1.61 -0.31"}, "run_times": ["a search for a fragment's poses with the learned potential PET-MAD (100 atoms): 893 s on 16 vCPUs (AMD EPYC).", "relaxations with a learned potential, and not DFT (100 atoms): 23 s on one shared H100.", "rev-vdW-DF2 relaxation of a slab, 5 runs (90 to 100 atoms): 40 to 170 s each on 16 vCPUs (AMD EPYC).", "rev-vdW-DF2 single point on a slab, with a search for lower electronic states, 3 runs (90 to 100 atoms): 27 to 402 s each on 16 vCPUs (AMD EPYC).", "r²SCAN+rVV10 single point on a slab, with a search for lower electronic states, 2 runs (90 to 100 atoms): 126 to 245 s each on 16 vCPUs (AMD EPYC).", "optB88-vdW single point on a slab, with a search for lower electronic states, 2 runs (90 to 100 atoms): 44 to 93 s each on 16 vCPUs (AMD EPYC).", "RPBE single point on a slab, with a search for lower electronic states, 2 runs (90 to 100 atoms): 29 to 60 s each on 16 vCPUs (AMD EPYC).", "rev-vdW-DF2 force constants of an adsorbate by finite differences in the DFT code, 2 runs (100 atoms): 646 to 694 s each on 16 vCPUs (AMD EPYC)."]}